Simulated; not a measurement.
{"formula": "Cs3Bi2Br9", "space_group": "P-3m1", "property": "the band gap in the modified Becke–Johnson potential, a semilocal stand-in for a hybrid", "method": {"name": "the mBJ potential, starting from the crystal as relaxed in r²SCAN+rVV10", "program": "VASP 6.6.1", "run_in": "mBJ", "in_general": "Tran and Blaha's potential (2009) is made for gaps. It is self-consistent on the ground state's structure and magnetic order, without spin–orbit coupling. In our tests against measured gaps, it erred by 0.2 eV without bias for 29 common s–p semiconductors, where r²SCAN was 0.55 too low. mBJ averaged 0.7 too low for wide-gap insulators, 0.4 for empty d shells and 1.3 for copper(I). Open d shells can be far off. VASP gives the potential and its levels, and our own scripts find the band edges.", "caveats": ["The authors of mBJ fitted its two parameters to the measured band gaps of 23 solids, and this crystal may have been among them."]}, "values": {"band_gap_in_mBJ_in_eV": 3.13, "excess_of_the_least_direct_gap_over_the_band_gap_in_mBJ_in_eV": 0}, "structure": {"cell": {"a": 7.896, "c": 9.798}, "sites": [["Cs", "1a", 0, 0, 0], ["Cs", "2d", "1/3", "2/3", 0.336], ["Bi", "2d", "1/3", "2/3", 0.8068], ["Br", "3e", 0.5, 0, 0], ["Br", "6i", 0.1638, 0.8362, 0.6593]], "relaxed_in": "r²SCAN+rVV10", "starting_structure": "a measured one from the Crystallography Open Database"}, "notes_on_the_results": {"notes": ["Band gap in mBJ, by VASP, on the structure that r²SCAN+rVV10 gave: 3.13 eV, direct, at Γ.", "The potential's strength c, which follows from the cell's mean of |∇ρ|/ρ, is 1.32. Becke and Johnson's own potential has c = 1.", "Band gap in r²SCAN+rVV10 itself, by our DFT code in the ground state: 2.76 eV, indirect, from a point near k = (0.11, 0.11, 0) to Γ. Here k is in the reciprocal axes of the conventional cell."]}, "run_times": {"this_calculation": ["VASP, mBJ ground state and band-edge search (14 atoms, 18 k-points): 34 min on 16 vCPUs (AMD EPYC)."]}}